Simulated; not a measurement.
{"formula": "NaAgHg2Cl6", "space_group": "C2/c", "property": "orbital make-up of the electronic states", "method": {"name": "r²SCAN+rVV10, with Löwdin's projections of the states", "program": "our DFT code", "known_error": "In our tests on 61 crystals, our DFT code and VASP agreed within 0.05 eV on a centre and 1 point on a share nine times in ten, but another choice of orbitals often changes a share by 10 to 60% of itself, and typically moves a centre by 0.1 eV, or by 0.3 for an early metal's d and 0.7 for a metal's p."}, "notes": ["Our DFT code projects the states on free atoms' orbitals, made orthogonal by Löwdin's method, and our own script averages over energy, so counts and shares are approximate.", "A shell's centre is the mean energy of the middle 80% of its filled states, over all its element's atoms, and its marks are the means around their 10% and 90% points. Its count includes its share of the bonds, so a formally empty shell has one too.", "Energies are from the valence-band top, and states are counted down to −12 eV, or −17 for Hg 5d and Cl 3p. A shell may have gaps between its marks, so its centre is a mean and needn't be a level. Weight in a distant band can pull a mark far out, and the centre too.", "The shares of the highest filled and the lowest empty state are means over any states that are degenerate with them. Those within 0.3 eV can differ, since a flatter band nearby can outweigh that state.", "These states are calculated without spin–orbit coupling, which would split Hg 5d.", "The remaining notes are on the crystal's structure and ground state.", "r²SCAN+rVV10 puts Cu's and Ag's filled d levels too high, so such a compound's gap is typically 1 to 2 eV too narrow, and can close."], "caution": "Some of these results are doubtful; see the notes after them.", "values": {"filled_shells": {"Ag 4d": {"electrons_per_atom": 9.9, "centre_eV": -1.71, "lower_mark_eV": -3.4, "upper_mark_eV": -0.3}, "Hg 5d": {"electrons_per_atom": 10.0, "centre_eV": -5.98, "lower_mark_eV": -6.5, "upper_mark_eV": -3.9}, "Cl 3p": {"electrons_per_atom": 5.6, "centre_eV": -2.47, "lower_mark_eV": -4.9, "upper_mark_eV": -1.1}}, "shares_within_0.3_eV_of_the_valence_band_top_percent": {"Ag 4d": 49, "Cl 3p": 47, "Hg 5d": 1, "the rest": 2}, "shares_within_0.3_eV_of_the_conduction_band_bottom_percent": {"Cl 3p": 21, "Ag 4d": 1, "Hg 5d": 1, "the rest": 77}, "shares_of_the_highest_filled_state_percent": {"Cl 3p": 51, "Ag 4d": 46, "Hg 5d": 2, "the rest": 1}, "shares_of_the_lowest_empty_state_percent": {"Cl 3p": 17, "Ag 4d": 1, "Hg 5d": 1, "the rest": 81}}, "structure": {"cell": {"a": 13.58, "b": 11.06, "c": 6.906, "beta": 94.46}, "sites": [["Na", "4e", 0, 0.2033, 0.25], ["Ag", "4e", 0, 0.5929, 0.25], ["Hg", "8f", 0.2279, 0.115, 0.7481], ["Cl", "8f", 0.1042, 0.4076, 0.1032], ["Cl", "8f", 0.1234, 0.2652, 0.5759], ["Cl", "8f", 0.1517, 0.0822, 0.096]], "relaxed_in": "r²SCAN+rVV10", "starting_structure": "a calculated one from the Alexandria database"}, "ground_state": {"method": "r²SCAN+rVV10", "program": "our DFT code", "energy_above_hull_meV_per_atom": 40, "magnetic_order": "none"}, "notes_on_the_results": {"notes": ["The rest of the states lies in shells that aren't named, such as most elements' outer s, or in no orbital, as between the atoms. At the conduction-band bottom it is so large that the named shells are a poor description. Most metals' empty p shells aren't projected on, so their neighbours' counts and shares take in part of that weight."]}, "run_times": {"this_property": ["Our DFT code, r²SCAN+rVV10 single point with density of states (20 atoms, 36 k-points, 392-point k-mesh for the density of states): 95 s on 16 vCPUs (Intel Xeon)."]}}